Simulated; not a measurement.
{"reaction": "Y(OtBu)3 → Y(OtBu)2 + OtBu", "what": "Loss of OtBu from tris(tert-butoxo)yttrium as a radical, in the gas", "ligands": {"OtBu": "tert-butoxo"}, "about": "Each species is calculated as one uncharged molecule in vacuum, in its lowest form found, whatever its form in a real solid, liquid or vapour. Molecules are chosen to fill series, and some have never been made.", "series": ["Loss of OtBu from M(OtBu)3 as a radical, in the gas", "Loss of X from YX3 as a radical, in the gas", "Loss of OtBu from Y(OtBu)Z2 as a radical, in the gas"], "method": {"program": "The DFT code, in Gaussian basis sets, with all electrons and scalar relativity (X2C).", "structures": "Shapes, conformers and spins were searched with the learned potential OrbMol-v2. The lowest few of each spin were then relaxed in PBE0-D3(BJ), which also gave the harmonic vibrations. That used x2c-TZVPPall on C and H, and the energies' basis on other atoms.", "energies": "Single points on those structures, each with a search for lower electronic states, in x2c-TZVPPall (quadruple zeta from K on) with added diffuse functions, and with no counterpoise correction. Open shells are unrestricted, and so is a singlet where that lowers it. Each species has the spin that is lowest in ωB97M-V, which is the main method. ωB97M(2) is a double hybrid. Its second-order term can fail badly for a partly filled d shell, above all in the first row.", "CCSD(T)": "On restricted Hartree–Fock orbitals, in x2c-TZVPPall, plus MP2's change on going to x2c-QZVPPall with added diffuse functions. Hf to Hg instead have cc-pwCVTZ-PP and cc-pwCVQZ-PP, with core potentials. The valence is correlated, with any shells just under it, and the rest is frozen. It isn't extrapolated to a complete basis.", "thermal_terms": "An ideal gas at 1 bar, of rigid rotors with PBE0-D3(BJ)'s unscaled harmonic vibrations. The entropy of modes under about 100 cm⁻¹ is damped by Grimme's formula. Only one conformer counts, so entropies and free energies of floppy molecules are rough. All the methods share these terms, and the spin–orbit shift.", "charges_and_bond_orders": "Intrinsic charges and spin populations come from the DFT code's own form of intrinsic atomic orbitals, and bond orders are Wiberg–Mayer indices in similar orbitals.", "spin_orbit_coupling": "Its shift is that of self-consistent two-component PBE0, in a triple-zeta basis with spin–orbit core potentials on heavy atoms. A light degenerate radical has its first-order lowering instead, and a free F, Cl or Br atom has its hydride's shift plus that lowering (an atom's from the DFT code's built-in PBE atom)."}, "check_against_measurements": "This reaction counts as unchecked, as the check had too few cases like it. On 30 measured transition metals' bond enthalpies (nearly all to F, Cl or methyl, and none of them to Zr or Hf), ωB97M-V is off by a mean of 18 kJ/mol (4.8%), and passes the marks that were set beforehand.", "check_of_the_search": "Of 139 random reactions that were searched again, with 2.5 times the effort and other random starts, 0 of 263 species and 2 of 32 saddles came out over 4 kJ/mol lower. The largest fall in a barrier was 41 kJ/mol (13%). The reaction enthalpies moved by a mean of 0.1 kJ/mol (0.04%). That leaves out 1 whose repeat hadn't ended.", "products_less_reactants": {"enthalpy_at_298_K_kJ_per_mol": {"ωB97M-V": 470.5, "PBE0-D3(BJ)": 441.5, "r²SCAN-D4": 439.6, "ωB97M(2)": 461.5, "CCSD(T)": 474.0}, "agreement": "The 5 values agree on its sign. They span 34 kJ/mol, or 7% of ωB97M-V's.", "its_parts_kJ_per_mol": {"ωB97M-V electronic energy": 478.2, "spin–orbit shift": -0.8, "PBE0-D3(BJ) zero-point energy": -5.8, "heating to 298 K": -1.1}, "PBE0-D3(BJ)_entropy_at_298_K_J_per_mol_K": 164, "ωB97M-V_Gibbs_energy_at_1_bar_kJ_per_mol": {"298 K": 422, "500 K": 385, "700 K": 348}, "D3(BJ)_dispersion's_part_of_PBE0's_value_kJ_per_mol": 4.1}, "the_broken_bond_in_PBE0-D3(BJ)": {"ligand": "OtBu", "distances_Å": {"Y–O": 2.025}, "bond_order": 0.89, "relaxed_force_constant_N_per_m": 291, "ligand's_intrinsic_charge_e": -0.47, "ligand's_Bader_charge_e": -0.74, "electronic_energy_to_part_the_unrelaxed_fragments_kJ_per_mol": 461, "their_relaxation_afterwards_kJ_per_mol": {"the rest": -7, "the ligand": -5}}, "ceilings_on_the_rate": {"method": "A rough ceiling, as no path was searched: the equilibrium constant, times the rate at which the two products would rejoin if every collision of hard spheres 5 Å across did so, and at most kT/h. A barrier to rejoining, a change of spin or the need to line up makes the real rate lower, perhaps by powers of ten. It's the forward rate alone, in the high-pressure limit, so a small molecule at a reactor's pressure can be far slower, and a surface far faster. The rates aren't checked against measurements, and an error of 10 kJ/mol changes one 8-fold at 300 °C. The methods share their entropies, whose error can be tenfold too, and isn't in the spread.", "200 °C": {"log10_of_the_rate_per_s": {"ωB97M-V": -33.3, "PBE0-D3(BJ)": -30.1, "r²SCAN-D4": -29.9, "ωB97M(2)": -32.3, "CCSD(T)": -33.7}, "spread_across_methods_in_powers_of_ten": 3.8, "in_ωB97M-V": {"set_by": "the products' parting", "ΔH_kJ_per_mol": 469, "log10_of_the_prefactor_of_exp(−ΔH/RT)_per_s": 18.4}}, "300 °C": {"log10_of_the_rate_per_s": {"ωB97M-V": -24.2, "PBE0-D3(BJ)": -21.5, "r²SCAN-D4": -21.3, "ωB97M(2)": -23.3, "CCSD(T)": -24.5}, "spread_across_methods_in_powers_of_ten": 3.1, "in_ωB97M-V": {"set_by": "the products' parting", "ΔH_kJ_per_mol": 467, "log10_of_the_prefactor_of_exp(−ΔH/RT)_per_s": 18.4}}, "400 °C": {"log10_of_the_rate_per_s": {"ωB97M-V": -17.7, "PBE0-D3(BJ)": -15.5, "r²SCAN-D4": -15.3, "ωB97M(2)": -17.0, "CCSD(T)": -18.0}, "spread_across_methods_in_powers_of_ten": 2.7, "in_ωB97M-V": {"set_by": "the products' parting", "ΔH_kJ_per_mol": 466, "log10_of_the_prefactor_of_exp(−ΔH/RT)_per_s": 18.4}}}, "species": [{"species": "Y(OtBu)3", "name": "tris(tert-butoxo)yttrium", "formula": "C12H27O3Y", "spin": "singlet", "starts_relaxed": {"by the learned potential": 48, "by DFT, until clearly higher": 2}, "in_PBE0-D3(BJ)": {"bonds_to_the_centre": [{"ligand": "OtBu", "count": 3, "distances_Å": {"Y–O": 2.025}, "bond_order": 0.89, "relaxed_force_constant_N_per_m": 291, "ligand's_intrinsic_charge_e": -0.47}], "angles_degrees": {"O–Y–O": [120]}, "centre's_charge_e": {"intrinsic": 1.4, "Bader": 2.24}, "dipole_moment_D": 0.1, "highest_filled_level_eV": -7.08, "orbital_gap_eV": 5.69, "zero_point_energy_kJ_per_mol": 983.6, "entropy_at_298_K_J_per_mol_K": 696, "strongest_harmonic_infrared_bands_[cm⁻¹,km/mol]": [[1048, 858], [1235, 830], [3041, 206], [3124, 289], [3129, 265]], "atoms_Å": "Y 0.000 0.000 0.000; C 1.341 1.632 3.609; C 1.727 0.319 2.937; C 1.372 -0.854 3.846; C 3.220 0.308 2.627; O 1.012 0.196 1.743; H 1.874 1.771 4.552; H 0.269 1.648 3.812; H 1.581 2.473 2.954; H 1.635 -1.796 3.361; H 1.904 -0.798 4.798; H 0.299 -0.859 4.049; H 3.492 -0.625 2.128; H 3.819 0.401 3.535; H 3.470 1.136 1.961; C 0.738 -0.630 -4.062; C 1.709 -0.232 -2.955; C 2.339 1.120 -3.273; C 2.797 -1.290 -2.806; O 1.009 -0.130 -1.750; H 1.244 -0.720 -5.025; H -0.051 0.119 -4.154; H 0.273 -1.589 -3.825; H 3.019 1.414 -2.471; H 1.562 1.883 -3.364; H 2.901 1.089 -4.209; H 3.477 -1.015 -1.997; H 3.377 -1.400 -3.724; H 2.349 -2.257 -2.565; C -4.002 1.111 -0.425; C -3.413 -0.228 0.007; C -3.890 -0.578 1.413; C -3.827 -1.320 -0.974; O -2.021 -0.127 0.010; H -3.647 1.370 -1.425; H -5.094 1.080 -0.445; H -3.693 1.897 0.267; H -3.455 -1.529 1.730; H -4.977 -0.665 1.457; H -3.575 0.193 2.118; H -3.396 -2.277 -0.673; H -4.913 -1.430 -1.016; H -3.465 -1.080 -1.976"}}, {"species": "Y(OtBu)2", "name": "bis(tert-butoxo)yttrium", "formula": "C8H18O2Y", "spin": "doublet", "⟨S²⟩_in_ωB97M-V": 0.75, "starts_relaxed": {"by the learned potential": 32, "by DFT, until clearly higher": 3}, "in_PBE0-D3(BJ)": {"bonds_to_the_centre": [{"ligand": "OtBu", "count": 2, "distances_Å": {"Y–O": 1.984}, "bond_order": 1.03, "relaxed_force_constant_N_per_m": 317, "ligand's_intrinsic_charge_e": -0.4}], "angles_degrees": {"O–Y–O": [116]}, "centre's_charge_e": {"intrinsic": 0.8, "Bader": 1.46}, "centre's_intrinsic_spin_population": 1.0, "dipole_moment_D": 0.34, "highest_filled_level_eV": -3.97, "orbital_gap_eV": 2.34, "zero_point_energy_kJ_per_mol": 656.7, "entropy_at_298_K_J_per_mol_K": 538, "strongest_harmonic_infrared_bands_[cm⁻¹,km/mol]": [[1035, 316], [1062, 125], [1225, 273], [1248, 223], [3131, 233]], "atoms_Å": "Y 0.000 0.000 0.000; C 2.257 2.472 -2.086; C 1.429 2.914 -0.885; C 0.366 3.916 -1.317; C 2.329 3.524 0.183; O 0.788 1.790 -0.339; H 2.775 3.318 -2.543; H 3.003 1.737 -1.779; H 1.613 2.014 -2.839; H -0.287 3.471 -2.070; H 0.820 4.814 -1.741; H -0.244 4.207 -0.460; H 1.735 3.814 1.051; H 2.847 4.407 -0.196; H 3.076 2.796 0.505; C -0.048 -3.438 -2.523; C 0.406 -1.993 -2.682; C -0.369 -1.315 -3.805; C 1.903 -1.936 -2.966; O 0.149 -1.311 -1.481; H -1.115 -3.473 -2.296; H 0.132 -4.012 -3.434; H 0.493 -3.913 -1.702; H -0.203 -1.819 -4.760; H -1.438 -1.331 -3.586; H -0.052 -0.275 -3.905; H 2.228 -0.898 -3.059; H 2.458 -2.399 -2.148; H 2.150 -2.460 -3.891"}}, {"species": "OtBu", "name": "tert-butoxyl radical", "formula": "C4H9O", "smiles": "CC(C)(C)[O]", "spin": "doublet", "⟨S²⟩_in_ωB97M-V": 0.754}], "run_times": ["search over shapes, conformers and spins, with the learned potential OrbMol-v2, 3 runs (14 to 43 atoms): 17 to 350 s each on 4 vCPUs (AMD EPYC, Intel Xeon).", "PBE0-D3(BJ) relaxations and vibrations, in the DFT code, 2 runs (29 to 43 atoms): 880 to 924 s each on 16 vCPUs (AMD EPYC).", "single points in four functionals, with PBE0's charges and bond orders, in the DFT code, 2 runs (29 to 43 atoms): 429 to 432 s each on 16 vCPUs (AMD EPYC).", "PBE0-D3(BJ) relaxations and vibrations, in the DFT code (14 atoms): 50 s on 4 vCPUs (AMD EPYC).", "single points in four functionals, with PBE0's charges and bond orders, in the DFT code (14 atoms): 85 s on 4 vCPUs (AMD EPYC).", "PBE0 single points without and with spin–orbit coupling, in the DFT code (43 atoms): 46 s on 16 vCPUs (AMD EPYC).", "CCSD(T) in a triple-zeta basis, and MP2 in a quadruple-zeta one, in the DFT code, 2 runs (29 to 43 atoms): 146 to 162 s each on one H200.", "PBE0 single points without and with spin–orbit coupling, in the DFT code (29 atoms): 332 s on 8 vCPUs (AMD EPYC).", "PBE0 single points without and with spin–orbit coupling, in the DFT code (14 atoms): 50 s on 4 vCPUs (AMD EPYC).", "CCSD(T) in a triple-zeta basis, and MP2 in a quadruple-zeta one, in the DFT code (14 atoms): 158 s on 16 vCPUs (AMD EPYC).", "PBE0-D3(BJ) single points of the two unrelaxed fragments, in the DFT code (29 atoms): 35 s on 16 vCPUs (AMD EPYC)."]}